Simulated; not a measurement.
{"formula": "Y3Mg3RhPtCu", "space_group": "P-6", "property": "surface energy and work function", "of": {"face": "(0 0 0 1)", "terminations": ["Y3Cu, with Mg3RhPt at 1.98 Å beneath it as cut", "Mg3RhPt, with Y3Cu at 1.98 Å beneath it as cut"]}, "method": {"name": "r²SCAN on a slab", "program": "dft", "known_error": "In our r²SCAN tests, work functions were 0.2 eV too low on average and up to 0.7 (37 faces of 16 crystals), and five elements' mean surface energies within 21% of measurement; compounds' are untested."}, "notes": ["The surface stress is rough: in our test on one face of a metal, it went from 0.8 to 1.9 N/m with the mesh and the thickness.", "The cut breaks 18.9 Y–Mg (3.21 to 3.35 Å), 6.3 Mg–Cu (2.68 Å), 6.3 Y–Pt (3.01 Å) and 6.3 Y–Rh (2.95 Å) bonds per nm², for the two new faces together.", "The slab's two sides differ, so its energy and stress are their means, and any pair of numbers is in the order of the terminations.", "The slab is bare and stoichiometric. A learned potential (PET-OMat) chose its cut and starting positions, from which r²SCAN relaxed it, with its middle held. A reconstruction may have been missed, and no other thickness was tried.", "The values leave out spin–orbit coupling."], "values": {"mean_surface_energy_J_per_m2": 1.19, "work_function_eV": [3.08, 3.57], "mean_tensile_surface_stress_averaged_over_directions_N_per_m": 0.7, "outer_atoms_move_out_from_slab_middle_A": [{"Y": -0.17, "Cu": -0.02}, {"Mg": 0.14, "Rh": -0.35, "Pt": -0.25}]}, "structure": {"cell": {"a": 7.417, "c": 3.955}, "sites": [["Y", "3j", 0.0799, 0.3278, 0], ["Mg", "3k", 0.4234, 0.3344, 0.5], ["Rh", "1b", 0, 0, 0.5], ["Pt", "1d", "1/3", "2/3", 0.5], ["Cu", "1e", "2/3", "1/3", 0]], "relaxed_in": "r²SCAN", "starting_structure": "a calculated one from the Open Quantum Materials Database", "slab": {"atoms": 27, "thickness_A": 11.9, "surface_cell": {"a": 7.42, "b": 7.42, "gamma": 120.0}}}, "ground_state": {"method": "r²SCAN", "program": "dft", "energy_above_hull_meV_per_atom": 1, "magnetic_order": "none"}, "run_times": {"this_property": ["The learned potential PET-OMat, first guess at the structure, which DFT may not use (9 atoms): 8 s on 4 vCPUs (Intel Xeon).", "The learned potential PET-OMat, screening and relaxations of candidate slabs, 3 runs (at most 112 atoms): from 26 s (1 face) to 4.1 min (12 faces) on 16 vCPUs (AMD EPYC), summing to 5.3 min.", "r²SCAN relaxation in a fixed cell, 5 runs (cell with vacuum): from 28 s (27 atoms, 25 k-points, 5 steps) to 5.3 min (54 atoms, 20 k-points, 4 steps) on 16 vCPUs (Intel Xeon), summing to 9.4 min.", "r²SCAN single point, 10 runs: from 12 s (9 atoms, 1,088 k-points) to 2.6 min (54 atoms, 42 k-points, cell with vacuum) on 16 vCPUs (Intel Xeon), summing to 12 min.", "Together these used 7.0 vCPU-hours.", "These runs were for 5 cuts of its faces together."]}}